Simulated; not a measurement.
{"formula": "BaCu(SeO3)2", "space_group": "C2/c", "property": "a calculation that gave no result", "of": {"calculation": "magnetocrystalline anisotropy", "settings": {"functional": "r2SCAN", "self-consistent": false}}, "method": {"name": "magnetocrystalline anisotropy, for the crystal as relaxed in r²SCAN", "program": "dft"}, "notes": ["The remaining notes are on the crystal's structure and ground state.", "r²SCAN can choose the wrong magnetic order, or give one to a crystal that really has none."], "caution": "The crystal's structure or ground state is in some doubt; see the notes after the results.", "structure": {"cell": {"a": 8.155, "b": 5.153, "c": 15.821, "beta": 90.71}, "sites": [["Ba", "4e", 0, 0.0242, 0.25], ["Cu", "4a", 0, 0, 0], ["Se", "8f", 0.1401, 0.494, 0.4098], ["O", "8f", 0.0251, 0.288, 0.0794], ["O", "8f", 0.0423, 0.2114, 0.9033], ["O", "8f", 0.183, 0.4536, 0.3072]], "relaxed_in": "r²SCAN", "starting_structure": "a measured one from the Crystallography Open Database"}, "ground_state": {"method": "r²SCAN", "program": "dft", "energy_above_hull_meV_per_atom": 0, "magnetic_order": "antiferromagnetic"}, "notes_on_the_results": {"notes": ["The anisotropy is not settled, since the spins' response to spin–orbit coupling comes out unstable. An unstable response may be the method's fault, or the calculated collinear order may be no minimum.", "The remaining notes are on the crystal's structure and ground state.", "Without a U, the gap in r²SCAN of a compound with moments on an open d shell can be several times too narrow."]}, "run_times": {"this_calculation": ["r²SCAN single point with force-theorem magnetic anisotropy, stopped by an error, 3 runs (40 atoms, 18 k-points, spin-polarised): 99 s to 3.2 min each on 16 vCPUs (AMD EPYC), summing to 7.2 min."]}}